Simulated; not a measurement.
{"formula": "Nb4Zn2C", "space_group": "Fd-3m", "property": "orbital make-up of the electronic states", "method": {"name": "r²SCAN, with Löwdin's projections of the states", "program": "our DFT code", "known_error": "In our tests on 61 crystals, our DFT code and VASP agreed within 0.05 eV on a centre and 1 point on a share nine times in ten, but another choice of orbitals often changes a share by 10 to 60% of itself, and typically moves a centre by 0.1 eV, or by 0.3 for an early metal's d and 0.7 for a metal's p."}, "notes": ["Our DFT code projects the states on free atoms' orbitals, made orthogonal by Löwdin's method, and our own script averages over energy, so counts and shares are approximate.", "A shell's centre is the mean energy of the middle 80% of its filled states, over all its element's atoms, and its marks are the means around their 10% and 90% points. Its count includes its share of the bonds, so a formally empty shell has one too.", "In our tests against measurement (in arXiv:1505.05245 and arXiv:2007.11150), r²SCAN put the d states of Zn and Cd 1.6 to 3.2 eV too high.", "Energies are from the Fermi level, and states are counted down to −17 eV. A shell may have gaps between its marks, so its centre is a mean and needn't be a level. Weight in a distant band can pull a mark far out, and the centre too.", "Densities of states are of both spins, and are converged to about 5%, except beside narrow peaks and in dips. Those at the Fermi level are averaged over about 0.1 eV, so beside a steep edge they take in its tail.", "The rest of the states lies in shells that aren't named, such as most elements' outer s, or in no orbital, as between the atoms. Most metals' empty p shells aren't projected on, so their neighbours' counts and shares take in part of that weight."], "structure": {"origin_choice": 2, "cell": {"a": 11.873}, "sites": [["Nb", "16c", 0, 0, 0], ["Nb", "48f", 0.4352, 0.125, 0.125], ["Zn", "32e", 0.2141, 0.2141, 0.2141], ["C", "16d", 0.5, 0.5, 0.5]], "relaxed_in": "r²SCAN", "starting_structure": "a calculated one from the Materials Project"}, "values": {"filled_shells": {"Nb 4d": {"electrons_per_atom": 4.4, "centre_eV": -2.32, "lower_mark_eV": -5.8, "upper_mark_eV": -0.6}, "Zn 3d": {"electrons_per_atom": 9.9, "centre_eV": -7.55, "lower_mark_eV": -7.8, "upper_mark_eV": -7.3}, "C 2p": {"electrons_per_atom": 3.3, "centre_eV": -3.89, "lower_mark_eV": -5.5, "upper_mark_eV": -2.2}}, "states_at_the_fermi_level_per_eV_per_atom": 0.55, "mean_states_per_eV_per_atom_in_ranges_from_the_fermi_level": {"−1.5 to 0 eV": 0.65, "−0.3 to 0 eV": 0.52, "0 to 0.3 eV": 0.7, "0 to 1.5 eV": 0.56}, "shares_at_the_fermi_level_percent": {"Nb 4d": 76, "C 2p": 3, "Zn 3d": 1, "the rest": 20}, "states_at_the_fermi_level_per_eV_per_atom_of_its_element": {"Nb 4d": 0.73, "Zn 3d": 0.028, "C 2p": 0.12}}, "ground_state": {"method": "r²SCAN", "program": "our DFT code", "energy_above_hull_meV_per_atom": 74, "magnetic_order": "none"}, "notes_on_the_results": {"notes": ["Within 1.5 eV of the Fermi level the density of states, per eV and atom and averaged over about 0.1 eV, is highest (1.08) at −0.90 eV. It stays above half of that from −1.13 to −0.68 eV. Within 1.5 eV of the Fermi level it is lowest (0.27) at +0.65 eV."]}, "run_times": {"this_property": ["Our DFT code, r²SCAN single point with density of states (28 atoms, 5×5×5 k-mesh, 10×10×10 k-mesh for the density of states): 40 s on 16 vCPUs (AMD EPYC)."]}}